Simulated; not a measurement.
{"formula": "CaTi2IrO8", "space_group": "Cmmm", "property": "altermagnetism and spin splitting", "method": {"name": "r²SCAN", "program": "dft", "known_error": "Its classing of a given order agreed with a second analysis for all 137 antiferromagnets in our tests, so it is as sure as the calculated order and structure."}, "notes": ["The values leave out spin–orbit coupling.", "The remaining notes are on the crystal's structure and ground state.", "The ground state's two gaps alone don't show whether spin–orbit coupling has inverted the bands.", "The magnetic orders were compared without spin–orbit coupling, which is strong on Ir, and can change which is lowest.", "r²SCAN can choose the wrong magnetic order, or give one to a crystal that really has none."], "caution": "The crystal's structure or ground state is in some doubt; see the notes after the results.", "structure": {"cell": {"a": 6.522, "b": 6.732, "c": 6.237}, "sites": [["Ca", "2a", 0, 0, 0], ["Ti", "4l", 0, 0.5, 0.2387], ["Ir", "2d", 0, 0, 0.5], ["O", "4i", 0, 0.3254, 0], ["O", "4j", 0, 0.2896, 0.5], ["O", "8o", 0.2107, 0, 0.2874]], "relaxed_in": "r²SCAN", "starting_structure": "a calculated one from the Alexandria database"}, "values": {"is_altermagnet": false, "largest_spin_moment_within_a_sphere_μB": 0.89}, "ground_state": {"method": "r²SCAN", "program": "dft", "energy_above_hull_meV_per_atom": 105, "magnetic_order": "antiferromagnetic"}, "notes_on_the_results": {"notes": ["In the calculated order, spins are opposed in all of the Ir–Ir pairs at 4.69 Å and in all at 6.24 Å. The real crystal's pattern can be another.", "It isn't an altermagnet, since a translation takes one spin's atoms to the other's, which makes the two spins' bands the same at every k-point. None of the orders that were searched is one.", "The remaining notes are on the crystal's structure and ground state.", "Without a U, the gap in r²SCAN of a compound with moments on an open d shell can be several times too narrow."]}}